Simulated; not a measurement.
{"formula": "Ra2OsO5(OH)", "space_group": "Cm", "property": "relaxed structure and formation energy", "method": {"name": "r²SCAN", "program": "dft", "known_error": "On oxides and halides in our tests, it missed measured formation enthalpies by 0.07 eV per atom and volumes by 1% on average."}, "notes": ["A learned potential took the relaxation's first steps, and DFT finished it. No distortion of lower symmetry was looked for, except any that an order of spins or orbitals brings, so the crystal may be unstable against one.", "The values with spin–orbit coupling rest on a further run, with no atom moved and the spins started along c. All the others leave it out.", "The hull is built from a list of measured and predicted phases of these elements, in the same method. Most of those were relaxed by a learned potential and then loosely by DFT, which in a few left the potential's cell as it was.", "In our tests the cohesive energies of 22 transition metals missed by 0.4 eV per atom on average, and a compound carries its elements' errors in proportion.", "A label such as O1 counts that element's sites, in the structure's order.", "The formation energy is relative to bcc Ra, hcp Os, O₂ molecules and H₂ molecules.", "Our list of phases has no other structure of this formula, so none was compared.", "Nearly all the compounds of Ra from which the hull is built are copies of like elements' compounds, so a missing competing phase is likelier than usual.", "Radium has no stable isotope, so this crystal is radioactive.", "Its gap is called direct or indirect in the zone of the magnetic cell, which is twice as large as the crystal's primitive cell and folds its bands.", "The magnetic orders were compared without spin–orbit coupling, which is strong on Os, and can change which is lowest.", "r²SCAN can choose the wrong magnetic order, or give one to a crystal that really has none."], "caution": "Some of these results are doubtful; see the notes after them.", "structure": {"cell": {"a": 8.192, "b": 9.224, "c": 5.617, "beta": 133.07}, "sites": [["Ra", "4b", 0, 0.2374, 0], ["Os", "2a", 0.5005, 0, 0.5011], ["O", "2a", 0.1921, 0, 0.4102], ["O", "2a", 0.2818, 0, 0.0585], ["O", "2a", 0.6238, 0, 0.9148], ["O", "2a", 0.7449, 0, 0.5556], ["O", "4b", 0.4959, 0.2068, 0.4991], ["H", "2a", 0.1996, 0, 0.5897]], "relaxed_in": "r²SCAN", "before_relaxation": {"source": "a guess, made by putting other elements into another crystal's structure, with its cell estimated from like compounds, by learned potentials and a fit to DFT's volumes", "space_group": "Cm", "cell": {"a": 8.103, "b": 9.17, "c": 5.541, "beta": 132.67}, "sites": [["Ra", "4b", 0, 0.2343, 0], ["Os", "2a", 0.4959, 0, 0.5027], ["O", "2a", 0.185, 0, 0.4178], ["O", "2a", 0.2684, 0, 0.0504], ["O", "2a", 0.6216, 0, 0.9264], ["O", "2a", 0.7447, 0, 0.5592], ["O", "4b", 0.4929, 0.2117, 0.4973], ["H", "2a", 0.1843, 0, 0.5938]]}}, "values": {"formation_energy_eV_per_atom": -1.978, "energy_above_hull_meV_per_atom": 0, "cohesive_energy_eV_per_atom": 5.02, "band_gap_eV": 0.3, "gap_is_direct": true, "least_direct_gap_eV": 0.3, "density_g_per_cm3": 7.92, "volume_Å3_per_atom": 15.5, "magnetic_order": "antiferromagnetic", "kind_of_order_is_decided_in_this_method": true, "net_moment_μB_per_formula_unit": 0.0, "formation_energy_with_spin_orbit_eV_per_atom": -1.978, "band_gap_with_spin_orbit_eV": 0.32, "dimensions_of_bonding": 3, "is_polar": true, "nearest_neighbours_Å": {"O–H": 0.97, "Os–O": 1.79, "Ra–O": 2.76}, "neighbours": {"Ra": "12 O at 2.76 to 3.54 Å [distorted RaO₁₂ cuboctahedron]", "Os": "6 O (5 at 1.79 to 1.91 and 1 at 2.21 Å) [OsO₆ octahedron, uneven bonds, angles 77 to 102°]", "O1": "1 H at 0.97 Å, 1 Os at 2.21 Å and 4 Ra (2 at 2.76 and 2 at 3.43 Å)", "O2 and O5": "1 Os at 1.82 to 1.91 Å and 4 Ra at 2.84 to 3.16 Å", "O3 and O4": "1 Os at 1.79 to 1.81 Å and 4 Ra (2 at 2.79 to 2.88 and 2 at 3.33 to 3.54 Å)", "H": "1 O at 0.97 Å, facing 1 O at 2.23 Å (O–H···O 170°)"}, "shortest_distances_of_other_pairs_Å": {"Ra–Os": 3.71}, "lowest_mixture_of_other_formulas": [{"formula": "Ra2OsO6", "space_group": "Fm-3m", "share_of_atoms": 0.45, "formation_energy_eV_per_atom": -2.037, "structure_is_by_analogy": true}, {"formula": "Ra3Os2O9", "space_group": "R-3m", "share_of_atoms": 0.35, "formation_energy_eV_per_atom": -2.051, "structure_is_by_analogy": true}, {"formula": "Ra(OH)2·H2O", "space_group": "Pmc2_1", "share_of_atoms": 0.2, "formation_energy_eV_per_atom": -1.576, "structure_is_by_analogy": true}], "energy_above_that_mixture_meV_per_atom": -28}, "notes_on_the_results": {"notes": ["Through its 12 O, Ra shares faces with 6 Ra and 4 Os, and corners with 12 Ra. Through its 6 O, Os shares faces with 8 Ra.", "The relaxed crystal is itself among the listed phases, one built by analogy with a form of Ba₂OsO₆H.", "Spin–orbit coupling changes the gap by at most a third, and on average narrows the direct gaps by under a third of the least one, so the bands are taken not to be inverted by it.", "Without a U, the gap in r²SCAN of a compound with moments on an open d shell can be several times too narrow."]}, "run_times": {"relaxation_and_ground_state": ["The learned potential PET-MAD, first guess at the structure, which DFT may not use (10 atoms): 16 s on 4 vCPUs (Intel Xeon).", "r²SCAN single point, 5 runs (10 atoms): from 9 s (5×5×5 k-mesh, light settings) to 66 s (4×4×4 k-mesh, spin-polarised) on 4 vCPUs, summing to 2.7 min.", "r²SCAN single point, 8 runs (spin-polarised): from 19 s (20 atoms, 64 k-points, light settings) to 4.4 min (20 atoms, 288 k-points) on 16 vCPUs (Intel Xeon), summing to 11 min.", "r²SCAN relaxation (10 atoms, 252 k-points, spin-polarised, 9 steps): 3.9 min on 16 vCPUs (Intel Xeon).", "r²SCAN single point with band energies, 4 runs (20 atoms, spin-polarised): from 40 s (36 k-points, bands at 12 k-points) to 3.2 min (288 k-points, bands at 150 k-points) on 16 vCPUs (Intel Xeon), summing to 6.9 min.", "r²SCAN+SOC single point with band energies, 2 runs (20 atoms, 36 k-points): 2.4 min (bands at 12 k-points) and 19 min (with a search for the band edges over many further k-points) on 16 vCPUs (Intel Xeon).", "Together these used 12 vCPU-hours."]}}